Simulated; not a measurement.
{"series": "On surfaces of AlF₃, BCl₃ hands one Cl to a metal atom that has 2 already, and leaves with one of the surface's halogen atoms", "what_changes": "the face or the site", "about": "These values are gathered from the members' own records, and the series may have further members that aren't given here. A pair of members is compared in the methods that have both. The methods disagree on it if two put it in opposite orders, each by more than any stated margin, and it's otherwise too close to tell if one is within that margin. Signs are counted likewise. A percentage is null where the mean size is within the margin. Agreement between methods doesn't show that they're right.", "quantities": [{"quantity": "the adsorption energy, in eV", "methods_and_checks": ["A model of a step in thermal atomic layer etching. Materials and reagents are varied systematically, so this pair needn't be a known or workable etch. A star marks what is bound to the surface. Each gas is the one written molecule, though some would condense or form dimers, as those of Al and Ga do strongly. Plane-wave PAW DFT on slabs in the DFT code, with no zero-point terms. A learned potential proposed the structures, r²SCAN+rVV10 converged them, and any other method is a single point on those. This sort missed our check against the temperatures at which chlorosilanes begin to exchange Cl for F on fluoride powders, which tests only an order. Over 14 cases, the path's highest point over the free reagent in r²SCAN+rVV10 put 16 of 22 like pairs (73%) in the measured order, where the mark was 75% and chance gives 50%. No other reagent or sort of surface was tested. Si(CH₃)₄, which doesn't react, lay above SiCl₄ on 5 of the 5 fluorides that have both values, where the mark was 5 of 6. No single step's measured barrier was found. RPBE has no dispersion term, so can put a state that dispersion binds, as it does a large adsorbed molecule, far too high. The methods' agreement is therefore also counted without it. A search with twice the effort and another seed led DFT to a highest saddle or a product over 0.1 eV lower in 8 of 28 repeated cases (by up to 1.19 eV), and to another sort of outcome in 3. On bare oxides alone, it found a lower one in 4 of 7. "], "members": [{"member": "α-AlF₃(01-12) at its fivefold site", "note": "F* + BCl₃ → Cl* + BFCl₂. The gas is bound as an adduct, by its B to the surface's F. Once the gas had left, the ligand moved to another atom. The forms with several ligands are from one search alone. Its starting surface may be metastable. Its own record lists a doubt.", "r²SCAN+rVV10": -1.11, "HSE06-D3(BJ)": -1.04, "rev-vdW-DF2": -0.85, "RPBE": 0.13, "ωB97M-V": -1.12}, {"member": "α-AlF₃(01-12) at its sixfold site", "note": "F* + BCl₃ → Cl* + BFCl₂. The gas is bound as an adduct, by its B to the surface's F. The forms with several ligands are from one search alone. Its starting surface may be metastable. Its own record lists a doubt.", "r²SCAN+rVV10": -1.1, "HSE06-D3(BJ)": -1.03, "rev-vdW-DF2": -0.84, "RPBE": 0.17, "ωB97M-V": -1.11}, {"member": "α-AlF₃(01-12) with one added AlF₃ unit", "note": "F* + BCl₃ → Cl* + BFCl₂. The gas is bound as an adduct, by its B to the surface's F. The forms with several ligands are from one search alone. Its starting surface lies 0.1 eV above its lowest form. Its starting surface may be metastable. Its own record lists a doubt.", "r²SCAN+rVV10": -1.12, "HSE06-D3(BJ)": -1.03, "rev-vdW-DF2": -0.83, "RPBE": 0.17, "ωB97M-V": -1.11}], "agreement": {"margin": 0.03, "all methods but RPBE": {"on_each_member's_sign": {"agree": 3, "disagree": 0}, "on_each_pair's_order": {"agree": 0, "disagree": 0, "too_close_to_tell": 3}}, "all methods": {"on_each_member's_sign": {"agree": 0, "disagree": 3}, "on_each_pair's_order": {"agree": 0, "disagree": 0, "too_close_to_tell": 3}}, "HSE06-D3(BJ) against r²SCAN+rVV10": {"on_each_member's_sign": {"agree": 3, "disagree": 0}, "on_each_pair's_order": {"agree": 0, "disagree": 0, "too_close_to_tell": 3}, "mean_difference": 0.0767, "mean_absolute_difference_as_percent_of_the_mean_size": 6.9, "mean_absolute_difference_in_changes_between_members_as_percent_of_their_mean_size": null}, "rev-vdW-DF2 against r²SCAN+rVV10": {"on_each_member's_sign": {"agree": 3, "disagree": 0}, "on_each_pair's_order": {"agree": 0, "disagree": 0, "too_close_to_tell": 3}, "mean_difference": 0.27, "mean_absolute_difference_as_percent_of_the_mean_size": 24.3, "mean_absolute_difference_in_changes_between_members_as_percent_of_their_mean_size": null}, "ωB97M-V against r²SCAN+rVV10": {"on_each_member's_sign": {"agree": 3, "disagree": 0}, "on_each_pair's_order": {"agree": 0, "disagree": 0, "too_close_to_tell": 3}, "mean_difference": -0.00333, "mean_absolute_difference_as_percent_of_the_mean_size": 0.9, "mean_absolute_difference_in_changes_between_members_as_percent_of_their_mean_size": null}, "RPBE against r²SCAN+rVV10": {"on_each_member's_sign": {"agree": 0, "disagree": 3}, "on_each_pair's_order": {"agree": 0, "disagree": 0, "too_close_to_tell": 3}, "mean_difference": 1.27, "mean_absolute_difference_as_percent_of_the_mean_size": 114.1, "mean_absolute_difference_in_changes_between_members_as_percent_of_their_mean_size": null}}}, {"quantity": "the reaction energy, in eV", "methods_and_checks": ["A model of a step in thermal atomic layer etching. Materials and reagents are varied systematically, so this pair needn't be a known or workable etch. A star marks what is bound to the surface. Each gas is the one written molecule, though some would condense or form dimers, as those of Al and Ga do strongly. Plane-wave PAW DFT on slabs in the DFT code, with no zero-point terms. A learned potential proposed the structures, r²SCAN+rVV10 converged them, and any other method is a single point on those. This sort missed our check against the temperatures at which chlorosilanes begin to exchange Cl for F on fluoride powders, which tests only an order. Over 14 cases, the path's highest point over the free reagent in r²SCAN+rVV10 put 16 of 22 like pairs (73%) in the measured order, where the mark was 75% and chance gives 50%. No other reagent or sort of surface was tested. Si(CH₃)₄, which doesn't react, lay above SiCl₄ on 5 of the 5 fluorides that have both values, where the mark was 5 of 6. No single step's measured barrier was found. RPBE has no dispersion term, so can put a state that dispersion binds, as it does a large adsorbed molecule, far too high. The methods' agreement is therefore also counted without it. A search with twice the effort and another seed led DFT to a highest saddle or a product over 0.1 eV lower in 8 of 28 repeated cases (by up to 1.19 eV), and to another sort of outcome in 3. On bare oxides alone, it found a lower one in 4 of 7. "], "members": [{"member": "α-AlF₃(01-12) at its fivefold site", "note": "F* + BCl₃ → Cl* + BFCl₂. Once the gas had left, the ligand moved to another atom. The forms with several ligands are from one search alone. Its starting surface may be metastable. Other bonds changed too, so its value isn't this step's."}, {"member": "α-AlF₃(01-12) at its sixfold site", "note": "F* + BCl₃ → Cl* + BFCl₂. The forms with several ligands are from one search alone. Its starting surface may be metastable. The surface after is in the lowest form that was found with the ligand on that atom, and not the path's own. In that form, 1 Cl lies under the surface, and no way there was calculated. So that state's energy isn't that of binding on top. Its own record lists a doubt. ", "r²SCAN+rVV10": 0.73, "rev-vdW-DF2": 0.61, "RPBE": 0.51, "HSE06-D3(BJ)": 0.52, "ωB97M-V": 0.62}, {"member": "α-AlF₃(01-12) with one added AlF₃ unit", "note": "F* + BCl₃ → Cl* + BFCl₂. Its starting surface may be metastable. The surfaces before and after are each in the lowest form that was found with the ligand on that atom, and not the path's own. In that form the metal atom has moved by 4.8 Å, and the value includes that. Its own record lists a doubt.", "r²SCAN+rVV10": -0.08, "rev-vdW-DF2": -0.07, "RPBE": 0.01, "HSE06-D3(BJ)": -0.17, "ωB97M-V": -0.13}], "agreement": {"margin": 0.03, "all methods but RPBE": {"on_each_member's_sign": {"agree": 2, "disagree": 0}, "on_each_pair's_order": {"agree": 1, "disagree": 0}}, "all methods": {"on_each_member's_sign": {"agree": 1, "disagree": 0, "too_close_to_tell": 1}, "on_each_pair's_order": {"agree": 1, "disagree": 0}}, "rev-vdW-DF2 against r²SCAN+rVV10": {"on_each_member's_sign": {"agree": 2, "disagree": 0}, "on_each_pair's_order": {"agree": 1, "disagree": 0}, "mean_difference": -0.055, "mean_absolute_difference_as_percent_of_the_mean_size": 16.0, "mean_absolute_difference_in_changes_between_members_as_percent_of_their_mean_size": 16.0}, "HSE06-D3(BJ) against r²SCAN+rVV10": {"on_each_member's_sign": {"agree": 2, "disagree": 0}, "on_each_pair's_order": {"agree": 1, "disagree": 0}, "mean_difference": -0.15, "mean_absolute_difference_as_percent_of_the_mean_size": 37.0, "mean_absolute_difference_in_changes_between_members_as_percent_of_their_mean_size": 14.8}, "ωB97M-V against r²SCAN+rVV10": {"on_each_member's_sign": {"agree": 2, "disagree": 0}, "on_each_pair's_order": {"agree": 1, "disagree": 0}, "mean_difference": -0.08, "mean_absolute_difference_as_percent_of_the_mean_size": 19.8, "mean_absolute_difference_in_changes_between_members_as_percent_of_their_mean_size": 7.4}, "RPBE against r²SCAN+rVV10": {"on_each_member's_sign": {"agree": 1, "disagree": 0, "too_close_to_tell": 1}, "on_each_pair's_order": {"agree": 1, "disagree": 0}, "mean_difference": -0.065, "mean_absolute_difference_as_percent_of_the_mean_size": 38.3, "mean_absolute_difference_in_changes_between_members_as_percent_of_their_mean_size": 38.3}}}]}